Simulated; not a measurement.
{"formula": "SrCaIrAl", "space_group": "R3m", "property": "optical response and colour of a metal", "method": {"name": "r²SCAN+rVV10", "program": "dft", "known_error": "In our tests on 21 metals, its reflectance near 633 nm missed the measured one by 4 percentage points in the median, but by 19 to 28 in copper, TiN and AuAl₂, and in an earlier test by 38 in VN."}, "notes": ["The spectrum is that of independent particles, without local fields or spin–orbit coupling. The free electrons' damping isn't calculated, but taken as 0.1 eV. The transitions between bands are smeared by 0.1 eV, and their lifetimes, which would smooth peaks and dips, are left out.", "A reflectance is a flat surface's at normal incidence, and the colour is that of its mirror reflection in daylight. They and ε are means over polarisations. The film is free-standing and has that mean ε, and the sunlight is AM1.5G. The sphere is far smaller than the wavelength, and a value for a range is a mean over photon energy. The dip is the lowest clear local minimum from 390 to 750 nm, and its place is only rough.", "Local fields would change ε most for light polarised perpendicular to its layers.", "The lowest plasmon is taken as the first energy at which ε₁ rises through zero with an ε₂ under 2, or under 5 if that zero is sharp. The strongest peak of energy loss can lie far higher. Over 8 eV ε₁ often grazes zero, so the plasmon can be many eV wide, and another zero could have counted. Its energy hasn't been tested against measurement."], "structure": {"cell": {"a": 4.232, "c": 23.474}, "sites": [["Sr", "3a", 0, 0, 0], ["Ca", "3a", 0, 0, 0.1754], ["Ir", "3a", 0, 0, 0.4259], ["Al", "3a", 0, 0, 0.7601]], "relaxed_in": "r²SCAN+rVV10", "starting_structure": "a calculated one from the Alexandria database"}, "values": {"unscreened_plasma_energy_of_free_electrons_eV": 3.38, "least_unscreened_plasma_energy_over_polarisations_eV": 3.17, "polarisation_of_plasmon_and_onset": "none, as they are those of the mean ε", "lowest_plasmon_eV": 8.52, "interband_onset_eV": null, "reflectance_percent": {"450 nm": 51, "550 nm": 42, "633 nm": 40, "650 nm": 39}, "permittivity_at_633_nm": {"ε1": 0.94, "ε2": 11}, "dip_in_reflectance": {"wavelength_nm": 720, "reflectance_percent": 38}, "interband_ε2": {"0.5 eV": 78, "0.75 eV": 48, "1 eV": 16, "1.25 eV": 8.6, "1.5 eV": 5.4, "2 eV": 11, "3 eV": 6.5, "5 eV": 2.9}, "colour_CIELAB": {"L*": 72, "a*": -2, "b*": -8, "C*": 9}, "sunlight_absorbed_by_an_opaque_piece_percent": 42, "daylight_through_a_10_nm_film_percent": 35, "width_of_hyperbolic_range_eV": 0.0, "absorption_of_a_small_sphere_in_water_um2_per_um3": {"400 to 700 nm": 24, "700 to 1350 nm": 14}, "mean_interband_ε2_from_800_to_2500_nm": 27}, "ground_state": {"method": "r²SCAN+rVV10", "program": "dft", "energy_above_hull_meV_per_atom": 69, "magnetic_order": "none"}, "notes_on_the_results": {"notes": ["The free electrons' plasma energy is 3.38 eV (3.5 across c and 3.2 along c). The mean ε₁ first rises through zero at 1.68 eV, but with an ε₂ of 6.5 that is too damped to count as a plasmon. The lowest zero that is sharp, or has little loss, is the plasmon at 8.52 eV. By axis, the lowest plasmons are: 6.22 eV (a zero at 1.64 eV is too damped) across c and none under 8 eV (a zero at 1.88 eV is too damped) along c.", "Up to 8 eV, the mean ε₂ of the transitions between bands has local peaks of 14 at 2.4 eV and 2.8 at 6.7 eV. It is already over 1 at 0.3 eV, the lowest energy that is looked at, so no onset is given. A clear window, in which it stays under 1 just above the plasmon, is looked for only where the plasmon lies under 5 eV.", "At 633 nm, by axis, ε is 0.97 + 15i across c and 0.87 + 4.1i along c. Depending on the polarisation, it reflects 48% across c and 24% along c, a contrast of 24 points.", "Between 0.5 and 5 eV, a small sphere of it in water absorbs with its most prominent peak at 3.77 eV, where its cross-section for each volume is 100 μm² per μm³ and ε is −2.8 + 3.1i for the polarisation that absorbs most. The sphere's plasmon needs ε₁ near −3.5 and a small ε₂.", "From 4.51 eV to 6.22 eV, ε₁ is negative for one polarisation and positive for another, and that is the widest of several such stretches. But to count as hyperbolic it has to be larger in size than ε₂ in both, and no such range is 0.05 eV wide. Within that stretch it comes nearest at 4.76 eV, where ε is −1.5 + 2.8i across c and 1.2 + 3.0i along c."]}, "run_times": {"this_property": ["r²SCAN+rVV10 single point with independent-particle optics (4 atoms, 500 k-points, 70 bands, k·p interpolation between the k-points): 90 s on 4 vCPUs (Intel Xeon)."]}}